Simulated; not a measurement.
{"formula": "La2Fe5C4", "space_group": "Fmmm", "property": "orbital make-up of the electronic states", "method": {"name": "r²SCAN, with Löwdin's projections of the states", "program": "our DFT code", "known_error": "In our tests on 61 crystals, our DFT code and VASP agreed within 0.05 eV on a centre and 1 point on a share nine times in ten, but another choice of orbitals often changes a share by 10 to 60% of itself, and typically moves a centre by 0.1 eV, or by 0.3 for an early metal's d and 0.7 for a metal's p."}, "notes": ["Our DFT code projects the states on free atoms' orbitals, made orthogonal by Löwdin's method, and our own script averages over energy, so counts and shares are approximate.", "A shell's centre is the mean energy of the middle 80% of its filled states, over all its element's atoms, and its marks are the means around their 10% and 90% points. Its count includes its share of the bonds, so a formally empty shell has one too.", "Energies are from the Fermi level, and states are counted down to −12 eV, or −17 for La 5d and C 2p. A shell may have gaps between its marks, so its centre is a mean and needn't be a level. Weight in a distant band can pull a mark far out, and the centre too.", "Densities of states are of both spins, and are converged to about 5%, except beside narrow peaks and in dips. Those at the Fermi level are averaged over about 0.1 eV, so beside a steep edge they take in its tail.", "The rest of the states lies in shells that aren't named, such as most elements' outer s, or in no orbital, as between the atoms. Most metals' empty p shells aren't projected on, so their neighbours' counts and shares take in part of that weight.", "The d shell of La is wide enough to take in part of the neighbours' states, so its weight in the filled states and at the Fermi level can be too high.", "The f shell of La is empty in the free atom, so its count is mixed in from other states, and its weight in the filled states and at the Fermi level depends much on the projection.", "The remaining notes are on the crystal's structure and ground state.", "r²SCAN puts the magnetic metals Cr, Fe and Co too low in energy beside many of their compounds, so one that has been made can seem unstable, most of all where that element is among its competing phases.", "r²SCAN can give a metal moments that are too large, or that the real one lacks, and can choose the wrong order."], "structure": {"cell": {"a": 4.944, "b": 10.214, "c": 10.258}, "sites": [["La", "8i", 0, 0, 0.349], ["Fe", "4a", 0, 0, 0], ["Fe", "8e", 0.25, 0.25, 0], ["Fe", "8f", 0.25, 0.25, 0.25], ["C", "16m", 0, 0.1586, 0.1323]], "relaxed_in": "r²SCAN", "starting_structure": "a calculated one from the Alexandria database"}, "values": {"filled_shells": {"La 5d": {"electrons_per_atom": 2.3, "centre_eV": null, "lower_mark_eV": null, "upper_mark_eV": -0.8}, "La 4f": {"electrons_per_atom": 0.3, "centre_eV": -2.22, "lower_mark_eV": -5.4, "upper_mark_eV": -0.4}, "Fe 3d": {"electrons_per_atom": 6.7, "centre_eV": -2.82, "lower_mark_eV": -5.5, "upper_mark_eV": -0.9}, "C 2p": {"electrons_per_atom": 3.3, "centre_eV": -4.67, "lower_mark_eV": -6.5, "upper_mark_eV": -2.3}}, "states_at_the_fermi_level_per_eV_per_atom": 0.56, "mean_states_per_eV_per_atom_in_ranges_from_the_fermi_level": {"−1.5 to 0 eV": 0.61, "−0.3 to 0 eV": 0.35, "0 to 0.3 eV": 0.6, "0 to 1.5 eV": 0.75}, "shares_at_the_fermi_level_percent": {"Fe 3d": 68, "La 5d": 15, "C 2p": 8, "La 4f": 4, "the rest": 6}, "states_at_the_fermi_level_per_eV_per_atom_of_its_element": {"La 5d": 0.46, "La 4f": 0.11, "Fe 3d": 0.83, "C 2p": 0.13}}, "ground_state": {"method": "r²SCAN", "program": "our DFT code", "energy_above_hull_meV_per_atom": 223, "magnetic_order": "ferrimagnetic"}, "notes_on_the_results": {"notes": ["Part of La 5d lies far down, among the s bands, which pull its lower mark down to −10.1 eV, and can pull its centre too, which comes out at −3.53 eV, so neither is given as a value.", "Within 1.5 eV of the Fermi level the density of states, per eV and atom and averaged over about 0.1 eV, is highest (0.99) at −1.10 eV. Within 1.5 eV of the Fermi level it is lowest (0.20) at −0.30 eV."]}, "run_times": {"this_property": ["Our DFT code, r²SCAN single point with density of states (11 atoms, 9×9×9 k-mesh, 16×16×16 k-mesh for the density of states, spin-polarised): 1.7 min on 16 vCPUs (AMD EPYC)."]}}